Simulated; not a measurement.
{"formula": "AgMnV2O7", "space_group": "C2", "property": "band gap", "method": {"name": "HSE06, without phonons or spin–orbit coupling", "program": "dft", "known_error": "In our tests on 44 magnetic insulators of 3d metals, HSE06 missed the measured gap, mostly an edge of absorption, by 0.7 eV on average, and was usually too wide."}, "notes": ["The least direct gap is taken within one spin.", "HSE06's band edges were sought on its k-mesh, at points where the ground state's bands lie at or near their edges, and where its own levels pointed to a narrower gap. So a place that symmetry doesn't fix is usually taken from those bands, and is only rough.", "Coordinates of k are in the reciprocal axes of the conventional cell.", "The remaining notes are on the crystal's structure and ground state.", "r²SCAN+U can choose the wrong magnetic order, or give one to a crystal that really has none."], "structure": {"cell": {"a": 7.399, "b": 8.299, "c": 4.862, "beta": 106.3}, "sites": [["Ag", "2a", 0, 0, 0], ["Mn", "2a", 0, 0.3985, 0], ["V", "4c", 0.2032, 0.7388, 0.4173], ["O", "2b", 0, 0.8189, 0.5], ["O", "4c", 0.1216, 0.2264, 0.2638], ["O", "4c", 0.1472, 0.5561, 0.257], ["O", "4c", 0.2299, 0.3659, 0.802]], "relaxed_in": "r²SCAN+U (U = 1.7 eV on Mn and 1 eV on V)", "starting_structure": "a calculated one from the Open Quantum Materials Database"}, "values": {"band_gap_eV": 1.84, "gap_type": "indirect, but nearly direct", "valence_top_at": "near k = (0.47, 0, 0.12)", "conduction_bottom_at": "zone-boundary point k = (0, 0, 0.5)", "least_direct_gap_eV": 1.86, "least_direct_gap_at": "near k = (0.47, 0, 0.12)", "sizes_of_the_largest_moments_within_atomic_spheres_μB": {"Mn": 3.34}}, "ground_state": {"method": "r²SCAN+U", "program": "dft", "energy_above_hull_meV_per_atom": 10, "band_gap_eV": 0.65, "magnetic_order": "ferromagnetic"}, "notes_on_the_results": {"notes": ["Both edges belong to the majority spin."]}, "run_times": {"this_property": ["HSE06 single point with band energies (11 atoms, 60 k-points, bands at 7 k-points, spin-polarised): 63 s on 16 vCPUs (AMD EPYC)."]}}